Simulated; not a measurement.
{"formula": "ZrTi3Nb3", "space_group": "P2_1/m", "property": "magnetic ground state among collinear orders", "method": {"name": "r²SCAN", "program": "dft", "known_error": "On metals with no moment on V to Ni or in an f shell in our tests, it told rightly whether a magnet has a net moment or is an antiferromagnet in 4 of 7, gave moments to 7 of 18 that have no magnetic order, and made weak magnets' moments several times too large. Its competing phases and elements may have used any of our builds. Put on one zero, their energies agreed within 0.13 meV per atom in nine of ten, but about one magnetic run in fifty ended in another state."}, "notes": ["The moments are spins alone, and a site's is that within a sphere whose radius is about 0.4 of its atom's shortest bond.", "A label such as Ti1 counts that element's sites, in the structure's order."], "caution": "Some of these results are doubtful; see the notes after them.", "structure": {"cell": {"a": 7.281, "b": 4.765, "c": 8.127, "beta": 114.04}, "sites": [["Zr", "2e", 0.1434, 0.25, 0.4767], ["Ti", "2e", 0.286, 0.25, 0.191], ["Ti", "2e", 0.4257, 0.25, 0.9], ["Ti", "2e", 0.8615, 0.25, 0.0394], ["Nb", "2e", 0.5739, 0.25, 0.597], ["Nb", "2e", 0.6882, 0.25, 0.2837], ["Nb", "2e", 0.9745, 0.25, 0.7609]], "relaxed_in": "r²SCAN", "starting_structure": "a calculated one from the Alexandria database"}, "values": {"magnetic_order": "antiferromagnetic", "kind_of_order_is_decided_in_this_method": true, "net_moment_μB_per_formula_unit": 0.0, "site_moments_μB": {"Zr": [0.07, -0.07], "Ti1": [0.14, -0.14], "Ti2": [0.23, -0.23], "Ti3": [0.58, -0.58], "Nb1": [0.05, -0.05], "Nb2": [0.09, -0.09], "Nb3": [0.06, -0.06]}, "list_of_orders": [{"order": "the ground state's order (spins opposed in all of the Ti2–Ti2 pairs at 2.84 Å)", "energy_meV_per_magnetic_atom": -3.9}, {"order": "no moments", "energy_meV_per_magnetic_atom": 0}]}, "ground_state": {"method": "r²SCAN", "program": "dft", "energy_above_hull_meV_per_atom": 84}, "notes_on_the_results": {"notes": ["By their coarse meshes of k-points, the list's energies can be several meV off.", "Spins are opposed in all of the Ti3–Ti3 pairs at 3.35 Å and in none at 4.76 Å. The spins form alternating (010) layers, 2.4 Å apart. DFT often gives a metal weak moments that the real one lacks, so this one's may not be real.", "This is the lowest state found from 13 collinear starts. The list's distances and energies, per magnetic atom, are from rougher runs with fewer k-points, on the structure relaxed from parallel spins. With the two compared states relaxed and with the full k-points, this state lies 6.5 meV per magnetic atom below the state without moments. The atoms that count as magnetic here are 1/3 of the Ti."]}}